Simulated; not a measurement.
{"film": "amorphous In–Ga–Zn oxide (In:Ga:Zn = 1:2:1)", "defect": "one F in place of an O", "series": "F atoms in place of O in amorphous In–Ga–Zn oxide (In:Ga:Zn = 1:2:1), from site to site", "method": "Plane-wave PAW DFT in our DFT code, at the one k-point (¼, ¼, ¼) and at the film's own fixed lattice. r²SCAN found the structures, with the middle of a smooth cutoff at 330 eV in the searches and then at 540 eV. HSE06, DD-PBE0 and HISS are single points at those structures, at 510 eV. DD-PBE0 has 1/ε∞ = 0.287 of exact exchange, by the film's calculated ε∞, and HISS is a double range-separated hybrid. An even number of electrons was relaxed without spin, and then tested for a lower magnetic state in r²SCAN, but not in the hybrids. \"HSE06, relaxed\" is no single point, but has each structure converged again in HSE06. At each charge DFT relaxed starting structures about the site. Where a first round of those gave a form of the wanted sort, with an even number of electrons, a learned potential proposed more. The lowest form of that sort was taken, which needn't be the lowest in the cell. Where hops were searched, it then settled, step by step, into any lower minimum that it reaches with its charge kept, either over less than 0.2 eV or, if that minimum is no hop away, by a way no higher than its lowest hop. The film wasn't annealed about it. At +1 it's the ion F⁻ at the chosen O's site, or within 2.5 Å of it. At −1, r²SCAN searched for a form that traps two further electrons on metals, of which one lies within 4.2 Å of that site or of the ion. Where there is none, or the level (+1/−1) lies over the conduction edge, it's a shallow donor as far as this search shows, and any such trap is at most metastable. Its starts had the ion at or beside its site, so that form and level are for an ion that has had no time to diffuse away. Parting into a neutral vacancy and a distant ion is often lower, and is estimated apart, where both were calculated. That adds the vacancy's formation energy to that of the added ion that is its cell's lowest in r²SCAN, with no interaction or barrier. Charge 0 wasn't searched, since all three traps of one electron that we tested gave it to the band in a larger cell. A formation energy has the Fermi level at the same method's conduction edge, counts F from ½F₂ and O from ½O₂ at rest, and has Kumagai and Oba's correction for a charge's images. A level (q/q′) is the Fermi level at which those charges' lowest forms tie. Unless they say otherwise, levels are counted from the same method's conduction edge in the perfect cell, with its atoms at rest, so a positive one is in the band. The valence edge is that cell's highest filled level, and a level under it means that the holes would rather be in the band. Two charges' forms may lie at different places, and what is calculated from both then includes the energy of that move. The edges are from a 2×2×2 mesh through Γ. Electrons that spread over more than a quarter of the atoms are the band's, and give no value. Atoms' charges and spins, lengths and harmonic wavenumbers are r²SCAN's, the last with all but the defect's own atoms held. A free energy adds the ideal gases, those atoms' modes and an O₂'s spin states, less the chosen O's three modes for each O of the film that those atoms include or replace, and no other change in the film's vibrations or edges. To see whether the glass itself had relaxed, each of r²SCAN's forms was undone and relaxed, which can miss a gain. A form one hop away wasn't, and may include one. It's the end of a hop that was recorded, and others may end lower. In, Ga and Zn count as bonded to O, F or N within 2.65, 2.35 and 2.5 Å, and to Cl within 0.35 more. Two anions are bonded within 2.1 Å, or 2.3 with Cl. A metal's count of O leaves out an added O₂. Its bond to O is broken or made if it passes that length by 0.15 Å on both sides. Coordinates are in Å from the middle of the defect's anions, or from the O that has most of a lone hole, as are a form's distances to the chosen site and to other forms. The film's change leaves out any atom that is added or taken out, with its bonds.", "film's_making": "The film is modelled by 8 cubic, periodic and stoichiometric cells of 171 atoms, with no surface and no hydrogen of their own. A learned potential cooled each from a melt, at 10 K/ps from 1,900 to 700 K, at no pressure. r²SCAN relaxed the cells to zero pressure, though a cube keeps a shear stress of about 1 GPa, and aged them: it put a vacancy (neutral, and +2) or a proton at each O, or a hydride beside each metal atom, relaxed, undid that and relaxed again, and kept any form that was over 0.04 eV lower with no O–O or metal–metal bond. A wider search can still find lower ones. A sputtered or ALD film isn't made so, and its structure may differ.", "known_errors": "At 30 sites of ten such defects in three compositions, r²SCAN's search was repeated with up to twice the starts and other random shakes. Of their 55 forms, 51 kept their energy within 0.05 eV. The other four differed by 0.3 to 0.5 eV (20 to 35% of r²SCAN's mean gap), two each way, so a search can miss a lower form. The two that fell were among the five traps beside F or Cl, so the level (+1/−1) may well be too high, there by 0.15 eV. In cells four times as large, relaxed again in r²SCAN at the lower cutoff and with no new search, 55 formation energies moved by 0.13 eV, and 39 levels by 0.12 (root mean squares; both about 9% of that gap). Those of charged added O, of two holes and of two trapped electrons moved by up to 0.5. At the same structures, 16 r²SCAN levels differed in VASP by 0.04 eV, and 47 formation energies by 0.08 (root mean squares; 3 and 6% of that gap). From each method's conduction edge, 27 two-electron levels of added O, and of N, F or Cl in an O's place, lay on average 0.60 eV higher in r²SCAN than in the RPA with G₀W₀'s edge, and 0.42 higher in HSE06 (20 and 14% of G₀W₀'s gap). DD-PBE0's and HISS's differed from the RPA's by 2 and 4% of it (root mean squares).", "lab_check": "No energy or level of this defect in an amorphous film was compared with a measurement, so those and their trends with composition are unchecked. In crystals, the enthalpies of making ZnF₂ and GaF₃ from their metals' oxides and F₂, with O₂ given off, were compared with measured ones, at 298 K and with r²SCAN's harmonic modes. HSE06's were 2.5% off (0.05 eV for each F; a root mean square), within our bar of 0.2 eV, r²SCAN's and DD-PBE0's 3%, and HISS's 6%. In crystalline In₂O₃ and ZnO, r²SCAN's search found no form that traps further electrons. That agrees with measured films of In₂O₃ and (Mg,Zn)O, in which F is a shallow donor, though most of their F gives no carrier. HSE06's gap of amorphous InGaZnO₄ is 21% under measured ones, and DD-PBE0's and HISS's are 8 to 9% over.", "cell": {"atoms": "In18 Ga36 Zn18 O99", "side_Å": 12.88, "film's_density_g/cm³": 5.66}, "site": "cell 2, site 98 (InGaZn), an O that was chosen at random, apart from its cell's others", "that_O_in_the_perfect_film": {"its_metals_(and_how_many_O_each_has)": "Ga at 1.83 Å (4 O), In at 2.06 Å (5 O), Zn at 2.19 Å (5 O)", "Bader_charge_e": -1.26, "electron's_potential_energy_over_the_mean_at_O_eV": 0.46, "atoms_within_3.5_Å_of_it_xyz": "O 0.00 0.00 0.00; Ga -1.62 -0.86 0.04; In 1.41 -1.46 -0.37; Zn -0.20 0.38 -2.14; O 1.74 0.30 -1.93; Ga 0.84 2.23 1.14; O -1.70 -1.14 -1.80; O 1.27 0.82 2.32; O -2.83 0.53 0.28; O -0.95 2.60 0.96; Zn -2.01 2.20 -0.61; O -1.59 -2.48 0.86; O 0.72 -2.81 -1.80; O 1.24 -2.93 1.26; O -1.75 1.55 -2.53; O 1.84 2.90 -0.29"}, "cell's_gap_eV": {"r²SCAN": 1.57, "HSE06": 2.7, "DD-PBE0": 3.76, "HISS": 3.63, "HSE06, relaxed": 2.75}, "calculated_static_permittivity_in_the_correction": 12.2, "charges": [{"charge": "+1", "starting_structures": "26", "it_is": "a fluoride ion", "its_anions": [{"atom": "F", "its_metals_(and_how_many_O_each_has)": "Ga at 1.88 Å (3 O), In at 2.12 Å (4 O)", "Bader_charge_e": -0.77}], "from_the_chosen_site_Å": 0.6, "film's_change": {"furthest_move": "Zn by 0.69 Å", "move_over_0.5_Å": "1 Zn and 2 O", "bonds_broken": "1 In–O, 1 Ga–O and 1 Zn–O", "bonds_made": "1 Ga–O and 1 Zn–O"}, "atoms_within_3.5_Å_xyz": "F 0.00 0.00 0.00; Ga -1.73 -0.59 -0.42; In 1.41 -1.25 -0.98; O 1.29 1.28 1.86; O -1.50 -0.56 -2.22; O 1.52 0.55 -2.24; O -1.63 -2.22 0.35; O -2.79 0.89 -0.11; O 1.20 -2.62 0.71; Ga 0.92 2.75 0.75; O -0.87 2.89 0.41; O -0.85 -1.07 2.81; Zn -0.20 1.01 -2.95; Ga -0.41 -2.63 1.79; Zn -2.01 2.60 -1.12", "its_own_atoms'_wavenumbers_cm⁻¹": [451, 359, 196], "formation_energy_eV": {"r²SCAN": -1.48, "HSE06": -1.23, "DD-PBE0": -0.8, "HISS": -0.88, "HSE06, relaxed": -1.19}, "of_which_the_images'_correction_in_r²SCAN_eV": 0.13, "to_add_for_a_free_energy_eV": {"against": "1 bar of F₂ and 0.2 bar of O₂", "100 °C": -0.05}}, {"charge": "−1", "starting_structures": "51, of which 39 shared their charge with a band, or had no bond to hold it", "it_is": "a fluoride ion, with two electrons trapped near it", "its_anions": [{"atom": "F", "its_metals_(and_how_many_O_each_has)": "Ga at 1.85 Å (3 O), In at 2.32 Å (4 O)", "Bader_charge_e": -0.8}], "trapped_electrons": {"of_the_highest_filled_level": "Ga with 3 O has 20% (and gains 0.57 e), In with 4 O has 17% (and gains 0.43 e)", "closest_of_those_metals": "Ga–In at 2.61 Å, against 3.97 in the perfect film"}, "from_the_chosen_site_Å": 0.23, "film's_change": {"furthest_move": "Ga by 1.33 Å", "move_over_0.5_Å": "1 Ga, 2 O, 1 In and 1 Zn", "bonds_broken": "1 In–O, 1 Ga–O and 2 Zn–O", "bonds_made": "2 In–O"}, "atoms_within_3.5_Å_xyz": "F 0.00 0.00 0.00; Ga -1.60 -0.92 -0.15; In 1.81 -1.37 -0.47; Zn -0.07 0.51 -2.45; O -1.45 -1.00 -1.97; O -2.64 0.56 0.16; O 1.43 1.00 2.08; O 1.77 0.53 -2.06; Ga 0.99 2.55 1.11; O -1.42 -2.50 0.70; O -0.83 2.70 0.90; Zn -1.86 2.26 -0.69; Ga 2.95 0.14 1.34; O 0.94 -2.67 -1.88; O -0.72 -1.35 3.11; O 1.38 -3.01 1.09", "its_own_atoms'_wavenumbers_cm⁻¹": [490, 250, 160], "trapped_electrons'_Kohn–Sham_level_from_the_conduction_edge_eV": {"r²SCAN": -0.15, "HSE06": -0.69, "DD-PBE0": -1.59, "HISS": -1.12, "HSE06, relaxed": -0.9}, "formation_energy_eV": {"r²SCAN": 0.24, "HSE06": 0.12, "DD-PBE0": -0.3, "HISS": -0.13, "HSE06, relaxed": 0.08}, "of_which_the_images'_correction_in_r²SCAN_eV": 0.07, "to_add_for_a_free_energy_eV": {"against": "1 bar of F₂ and 0.2 bar of O₂", "100 °C": -0.07}}], "between_the_charges'_forms_in_r²SCAN_Å": {"+1 and −1": 0.5}, "levels_from_the_conduction_edge_eV": {"(+1/−1)": {"r²SCAN": 0.86, "HSE06": 0.68, "DD-PBE0": 0.25, "HISS": 0.37, "HSE06, relaxed": 0.64}}, "stablest_of_these_charges_at_the_conduction_edge,_before_any_hop": {"r²SCAN": "+1", "HSE06": "+1", "DD-PBE0": "+1", "HISS": "+1", "HSE06, relaxed": "+1"}, "those_methods_agree_on_it": true, "notes": ["At charge −1, in r²SCAN, the highest filled level lies over the conduction edge or within 0.3 eV of it, so in a larger cell the band may take its electrons.", "At charge −1, the film doesn't go back once the defect is undone, but in r²SCAN stays 0.15 eV over where it began.", "In r²SCAN, HSE06, DD-PBE0, HISS and relaxed HSE06 it's a shallow donor here, unless the ion can leave its site behind, and this form at −1 is at most metastable."], "note_on_the_runs": "A run of rough relaxations has up to four, with the time of all and the steps of the longest.", "run_times": ["rough r²SCAN relaxations of a search, in our DFT code, 31 runs (171 atoms): 93 to 1,862 s each on 4 vCPUs (AMD EPYC, Intel Xeon).", "relaxations with a learned potential, and not DFT (171 atoms): 7 s on one shared H100.", "r²SCAN relaxation and single point, in our DFT code, 4 runs (171 atoms): 161 to 529 s each on 8 vCPUs (AMD EPYC, Intel Xeon).", "single points in HSE06, DD-PBE0, HISS, with the search for lower states, in our DFT code, 2 runs (171 atoms): 43 to 85 s each on one H100.", "HSE06 relaxation and single point, in our DFT code, 2 runs (171 atoms): 23 to 28 s each on one H100.", "r²SCAN force constants by finite differences, in our DFT code, 3 runs (171 atoms): 232 to 415 s each on 8 vCPUs (AMD EPYC, Intel Xeon).", "the molecule F₂ in each method, with its modes, in our DFT code (2 atoms): 127 s on 8 vCPUs (AMD EPYC).", "the molecule O₂ in each method, in our DFT code (2 atoms): 88 s on one H200.", "rough r²SCAN relaxations of a search, in our DFT code (171 atoms): 62 s on 8 vCPUs (AMD EPYC).", "r²SCAN relaxation and single point, in our DFT code (171 atoms): 14 s on one H200.", "single points in HSE06, DD-PBE0, HISS, with the search for lower states, in our DFT code (171 atoms): 55 s on one H200.", "HSE06 relaxation and single point, in our DFT code (171 atoms): 23 s on one H200.", "single points in r²SCAN, HSE06, DD-PBE0, HISS, with the search for lower states, in our DFT code (171 atoms): 134 s on one H200.", "single points in HSE06, with the search for lower states, in our DFT code (171 atoms): 43 s on one H200."]}